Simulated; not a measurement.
{"property": "XPS core-level shifts at a defect", "host": "monoclinic ZrO₂", "formula": "ZrO2", "space_group": "P2_1/c", "defect": "Ga on a site of Zr next to Y on a site of Zr", "symbol": "Ga_Zr–Y_Zr(-2)", "charge": -2, "series": ["Core-level shifts of Ga in monoclinic ZrO₂", "Core-level shifts of Y in monoclinic ZrO₂", "Core-level shifts of the host's atoms around a guest on a site of Zr next to Y on a site of Zr in monoclinic ZrO₂"], "method": "Every value is calculated by DFT, and not measured, in the plane-wave PAW program VASP 6.6.1. The cell has 144 sites, on a lattice from r²SCAN in our DFT code, with one mean-value k-point, a cutoff of 410 eV, a finer grid for the density than usual and the PAW files Ga_d_GW, O, Y_sv and Zr_sv. The start is the lowest state of this charge in an earlier search of many sites, shapes and spins, in r²SCAN and HSE06. Its relaxation is in the meta-GGA r²SCAN, as a closed shell. That state's bonds, charges and core levels are used to choose at most three atoms, within 5.5 Å of the defect. On that structure, r²SCAN, the screened hybrid HSE06 and the GGA PBEsol give each one's binding energy as the difference of two total energies (ΔSCF), without and with a whole core hole. Its electron leaves the cell, the valence electrons relax, and the atoms and the other core electrons are held. The hole has no spin, and there is no spin–orbit coupling. Such an energy holds a constant of the PAW file, so only its shift is given, from a reference in the same supercell. Our own code aligns each cell with the perfect one by its far atoms' core levels, and takes out the potential of a charged defect's images, as Kumagai and Oba's point charges (Phys. Rev. B 89, 195205) in the crystal's calculated static permittivity. Bader charges are from critic2, with the smooth valence density summed in the whole density's basins, so they can differ from all-electron ones. The warm-ups start from neutral atoms' density, which in a charged cell draws a harmless warning from VASP's mixer (BRMIX).", "definitions": "A positive shift is to a higher binding energy. It's that between two peaks of one sample, with one Fermi level, in the limit of few defects. A defect that moves the Fermi level also moves all the peaks together, which isn't counted. A charged defect's own potential is counted, with no screening by free carriers or by a nearby defect of the other sign. The initial-state part is from the Kohn–Sham core level in the ground state, and the screening part is the rest, which is negative where the electrons screen the hole better than at the reference. The final state is the one that an SCF with a closed shell reached, and there are no satellites, widths or intensities. Few atoms lie beside a dilute defect, so a shift doesn't show that its peak could be seen. A small v is a vacancy.", "lab_check": "This method missed its lab check, whose mark was a mean miss of 25%. On 36 shifts of a host's atom with one or two known bonds changed, r²SCAN's mean miss was 0.63 eV, or 56% of the measured shifts' mean size (59% in HSE06 and 52% in PBEsol). Of the 34 that were measured at 0.3 eV or more, it gave 33 the right sign and 1 almost no shift, but it gave the smaller shift of Si–H in silicon the wrong sign. All are lines of O, C, Si, Ge or As, so no metal's line was checked, and none was measured at a lone defect in a bulk crystal. They are of the same bond at a surface, at an interface or in a film, where its strain, screening and charge differ. Our shift was too large in 13 of the 14 where our defect was charged (mostly O–H), and too small in 15 of the 22 where it was neutral. On 6 shifts between two forms of a guest, mostly in heavily doped or implanted samples, r²SCAN's mean miss was 2.55 eV (89%), with every sign right. Most of that miss is from two shifts in SiO₂ between forms of opposite charge, which it made about 2.5 times too large.", "known_error": "In our tests in r²SCAN, a cell about twice as large moved 35 shifts at 16 charged defects by a mean 0.02 eV (1.5% of their mean size) and at most 0.08, and 12 shifts at 6 neutral ones by a mean 0.04 eV (6%) and at most 0.15, at a deep defect in silicon. A cutoff of 600 eV with harder PAW files for the light elements moved 20 shifts by a mean 0.01 eV (0.7%). Like atoms' core levels in the perfect cells differ by up to 0.04 eV, and mostly by under 0.01, so a shift of under 0.1 eV means little. Searching 61 defects again, with three times the random moves, found a lower state at 7 of their 183 stable charges (4%).", "lines": [{"line": "Ga 2p", "atom": "Ga1", "which": "the defect's own Ga", "neighbours_in_r²SCAN": "6 O at 1.91 to 2.18 Å", "Bader_charge_in_r²SCAN_e": 1.99, "against": "the line of Ga_Zr(-1) in the same crystal", "shift_eV": {"r²SCAN": -0.27, "HSE06": -0.28, "PBEsol": -0.25}, "agreement_between_methods": "The three methods agree on the sign. They span 0.03 eV, or 11% of their mean size.", "parts_in_r²SCAN_eV": {"initial_state": -0.28, "screening": 0.01}, "alignment_and_images_included_in_r²SCAN_eV": -0.19, "reference_sites_in_r²SCAN": [{"neighbours": "6 O at 1.93 to 2.25 Å", "Bader_charge_e": 1.99}]}, {"line": "Y 3d", "atom": "Y2", "which": "the defect's own Y", "neighbours_in_r²SCAN": "7 O at 2.17 to 2.41 Å", "Bader_charge_in_r²SCAN_e": 2.23, "against": "the line of Y_Zr(-1) in the same crystal", "shift_eV": {"r²SCAN": 0.03, "HSE06": 0.04, "PBEsol": 0.03}, "agreement_between_methods": "The three methods agree that it's within 0.1 eV of zero. They span 0.01 eV.", "parts_in_r²SCAN_eV": {"initial_state": 0.05, "screening": -0.02}, "alignment_and_images_included_in_r²SCAN_eV": -0.23, "reference_sites_in_r²SCAN": [{"neighbours": "7 O at 2.17 to 2.36 Å", "Bader_charge_e": 2.23}]}, {"line": "O 1s", "atom": "O3", "which": "the O whose bonds the defect changes most, or one of several such, which is on or near a site of its own, 1.9 Å from the nearest part of the defect", "neighbours_in_r²SCAN": "1 Ga at 1.91 Å, 1 Zr at 2.08 Å and 1 Y at 2.22 Å", "Bader_charge_in_r²SCAN_e": -1.33, "against": "the line of O on the same kind of site in the perfect crystal", "shift_eV": {"r²SCAN": -0.74, "HSE06": -0.79, "PBEsol": -0.72}, "shift_from_the_mean_line_of_all_its_sites_eV": {"r²SCAN": -0.97, "HSE06": -1.04, "PBEsol": -0.94}, "agreement_between_methods": "The three methods agree on the sign. They span 0.07 eV, or 9% of their mean size.", "parts_in_r²SCAN_eV": {"initial_state": -0.8, "screening": 0.06}, "alignment_and_images_included_in_r²SCAN_eV": -0.44, "reference_sites_in_r²SCAN": [{"share": 0.5, "neighbours": "4 Zr at 2.15 to 2.27 Å", "Bader_charge_e": -1.36, "shift_from_the_mean_eV": 0.22}, {"is_this_atom's": true, "share": 0.5, "neighbours": "3 Zr at 2.05 to 2.16 Å", "Bader_charge_e": -1.3, "shift_from_the_mean_eV": -0.22}]}], "structure_in_r²SCAN": {"shape": "One Ga lies on a 7-fold site of Zr, with 6 O at 1.91 to 2.18 Å. One Y lies on a 7-fold site of Zr, with 7 O at 2.17 to 2.41 Å. Those two atoms are 3.81 Å apart.", "largest_force_eV_per_Å": 0.03, "triplet_above_the_closed_shell_at_this_structure_and_k_point_eV": 4.2, "nearest_and_most_shifted_atoms": {"columns": "atom, x, y and z (Å from the defect's middle), Bader charge (e), and initial-state shift (eV; Ga 2p, O 1s, Y 3d and Zr 3d) from its own site in the perfect crystal, or for one of the defect's own atoms from its reference", "rows": ["Ga1 1.356 1.309 -0.263 +1.99 -0.28", "Y2 -1.356 -1.309 0.263 +2.23 +0.05", "O3 0.510 -0.154 0.629 -1.33 -0.80", "O4 -0.265 2.341 -0.475 -1.30 -0.39", "O5 2.122 2.525 1.206 -1.34 -0.38", "O6 0.662 0.543 -2.046 -1.30 -0.45", "O7 2.976 0.149 -1.057 -1.36 -0.53", "O8 -0.224 -3.006 -0.490 -1.32 -0.66", "O9 2.525 2.773 -1.370 -1.34 -0.35", "O10 -2.192 0.164 -1.200 -1.38 -0.49", "O11 -0.614 -2.099 2.239 -1.32 -0.58", "O12 -2.610 0.217 1.529 -1.37 -0.38", "O13 -3.063 -2.548 1.319 -1.38 -0.55", "O14 -2.624 -2.493 -1.413 -1.37 -0.50", "O15 2.843 -0.039 1.726 -1.31 -1.01", "Zr16 -1.043 1.644 -2.355 +2.66 -0.42", "Zr17 1.069 -0.914 2.478 +2.65 -0.64"]}, "references": {"Ga_Zr(-1)": "One Ga lies on a 7-fold site of Zr, with 6 O at 1.93 to 2.25 Å.", "Y_Zr(-1)": "One Y lies on a 7-fold site of Zr, with 7 O at 2.17 to 2.36 Å."}, "primitive_cell_Å": ["5.1534 0.0000 -0.0098", "0.0000 5.2249 0.0000", "-0.8617 0.0000 5.2606"], "supercell_matrix": [[-1, -2, -1], [1, -2, 1], [-2, 1, 1]], "nearest_image_Å": 12.5}, "run_times": ["r²SCAN relaxation in VASP, with core levels and a triplet's single point, 3 runs (144 atoms): 854 to 1,566 s each on 16 vCPUs (AMD EPYC).", "r²SCAN relaxation of the perfect cell in VASP, with core levels (144 atoms): 244 s on 16 vCPUs (Intel Xeon).", "r²SCAN single point in VASP, and its Bader charges in critic2, 4 runs (144 atoms): 388 to 575 s each on 16 vCPUs (AMD EPYC, Intel Xeon).", "r²SCAN single points without a core hole and with each, in VASP, from a semilocal warm-up, 4 runs (144 atoms): 432 to 1,055 s each on 16 vCPUs (AMD EPYC, Intel Xeon).", "HSE06 single point without a core hole, in VASP, from a semilocal warm-up, 4 runs (144 atoms): 681 to 1,618 s each on 16 vCPUs (AMD EPYC, Intel Xeon).", "HSE06 single point with a core hole, in VASP, from a semilocal warm-up, 7 runs (144 atoms): 868 to 1,452 s each on 16 vCPUs (AMD EPYC, Intel Xeon).", "PBEsol single points without a core hole and with each, in VASP, from a semilocal warm-up, 4 runs (144 atoms): 292 to 549 s each on 16 vCPUs (AMD EPYC).", "PBEsol single point without a core hole, in VASP, from a semilocal warm-up (144 atoms): 203 s on 16 vCPUs (AMD EPYC)."]}